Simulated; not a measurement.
{"formula": "ScCuGe", "space_group": "P-62m", "property": "Seebeck coefficient against doping and temperature", "of": {"carriers": "holes"}, "method": {"name": "Boltzmann equation at a constant relaxation time, on HSE06's bands with spin–orbit coupling, as our own script fitted them to its levels and r²SCAN's", "program": "The DFT code and BoltzTraP2 26.3.1", "known_error": "In our tests on five undoped semimetals at 300 K, it had the wrong sign in two, and missed the measured coefficients by 8 to 79 μV/K, while it gave another, Fe₂VAl, a false gap of about 1 eV. In later tests with the DFT code on ScAs and WSi₂, whose bands overlap by over 1 eV, it had the right signs, and missed their small coefficients by up to 7 μV/K. Our only test on a doped crystal whose bands overlap by over 0.1 eV in r²SCAN was Cu₃SbSe₄, which is really a semiconductor, and there it missed measured coefficients by up to 370 μV/K."}, "notes": ["BoltzTraP2 interpolated the bands from 612 k-points that symmetry leaves distinct, and misses further points near the edges by about 1 meV.", "Each mass is that of one parabolic band with as many holes and the same conductivity or Seebeck coefficient. Those are of the holes alone, and count the undoped crystal's own among them.", "The values without an axis are for grains of all orientations side by side.", "While one sign of carrier conducts, the coefficient depends on how the relaxation time changes with energy, and not on its length. The second set of values has scattering in proportion to the density of states, which in doped crystals missed measurements by more, nearly always falling short, and sometimes had the wrong sign. Among undoped semimetals it had the measured sign in CoSi, NbP, NbAs, TaAs and ScAs, but on r²SCAN's bands not in Fe₂VAl.", "Doping only moves the Fermi level in the static crystal's bands, which is crude at 10²¹ per cm³. Phonon drag and polarons are left out, and whether the crystal can be so doped or so heated isn't calculated."], "caution": "Some of these results are doubtful; see the notes after them.", "values": {"net_doping_per_cm3": [1e+18, 1e+19, 1e+20, 1e+21], "seebeck_coefficient_microvolt_per_K": {"300 K": [-15, -15, -15, 10], "600 K": [-20, -20, -20, 18], "900 K": [-15, -15, -13, 26]}, "seebeck_coefficient_with_scattering_by_density_of_states_microvolt_per_K": {"300 K": [-12, -12, -13, 12], "600 K": [-14, -14, -14, 14], "900 K": [-9, -9, -8, 15]}, "seebeck_coefficient_by_axis_microvolt_per_K": {"a": {"300 K": [-11, -11, -11, 14], "600 K": [-10, -10, -9, 28], "900 K": [0, 0, 3, 40]}, "c": {"300 K": [-18, -18, -19, 5], "600 K": [-28, -28, -28, 10], "900 K": [-27, -27, -25, 14]}}, "conductivity_over_relaxation_time_1e18_per_ohm_m_s": {"300 K": [69, 69, 67, 55], "600 K": [69, 69, 68, 62], "900 K": [71, 71, 70, 70]}, "conductivity_over_relaxation_time_by_axis_1e18_per_ohm_m_s": {"a": {"300 K": [44, 43, 43, 40], "600 K": [44, 44, 43, 44], "900 K": [45, 45, 45, 49]}, "c": {"300 K": [120, 120, 110, 84], "600 K": [120, 120, 120, 98], "900 K": [120, 120, 120, 110]}}, "undoped_seebeck_coefficient_microvolt_per_K": {"300 K": -15, "600 K": -20, "900 K": -15}, "undoped_seebeck_coefficient_with_scattering_by_density_of_states_microvolt_per_K": {"300 K": -12, "600 K": -14, "900 K": -9}, "undoped_seebeck_coefficient_by_axis_microvolt_per_K": {"a": {"300 K": -11, "600 K": -10, "900 K": 0}, "c": {"300 K": -18, "600 K": -28, "900 K": -27}}, "undoped_conductivity_over_relaxation_time_1e18_per_ohm_m_s": {"300 K": 69, "600 K": 69, "900 K": 71}, "undoped_conductivity_over_relaxation_time_by_axis_1e18_per_ohm_m_s": {"a": {"300 K": 44, "600 K": 44, "900 K": 45}, "c": {"300 K": 120, "600 K": 120, "900 K": 120}}, "undoped_carriers_of_each_sign_per_cm3": {"300 K": 4.8e+20, "600 K": 5.2e+20, "900 K": 5.9e+20}, "fermi_level_below_the_valence_band_top_eV": {"300 K": [0.49, 0.49, 0.51, 0.65], "600 K": [0.49, 0.49, 0.51, 0.65], "900 K": [0.49, 0.5, 0.51, 0.65]}, "conductivity_mass_in_electron_masses": {"300 K": [0.46, 0.46, 0.47, 0.6], "600 K": [0.48, 0.48, 0.49, 0.59], "900 K": [0.51, 0.51, 0.52, 0.59]}, "seebeck_mass_in_electron_masses": {"300 K": [0.42, 0.42, 0.44, 1.1], "600 K": [0.54, 0.55, 0.57, 1.0], "900 K": [0.67, 0.67, 0.7, 1.0]}, "highest_power_factor_over_relaxation_time_1e10_W_per_m_K2_s": {"300 K": 0.51, "600 K": 2.1, "900 K": 4.8}, "doping_at_that_power_factor_per_cm3": {"300 K": 1e+21, "600 K": 1e+21, "900 K": 1e+21}, "seebeck_coefficient_at_that_power_factor_microvolt_per_K": {"300 K": 10, "600 K": 18, "900 K": 26}, "overlap_of_these_bands_eV": 0.68}, "structure": {"cell": {"a": 6.498, "c": 3.962}, "sites": [["Sc", "3f", 0.4279, 0, 0], ["Cu", "3g", 0.7573, 0, 0.5], ["Ge", "1a", 0, 0, 0], ["Ge", "2d", "1/3", "2/3", 0.5]], "relaxed_in": "r²SCAN", "starting_structure": "a calculated one from the Materials Project"}, "ground_state": {"method": "r²SCAN", "program": "dft", "energy_above_hull_meV_per_atom": 0, "magnetic_order": "none"}, "notes_on_the_results": {"notes": ["The bands are r²SCAN's, corrected by a fit to HSE06's own levels at 39 k-points. Near the edges the fit misses a point that is left out of it by about 7 meV, on average.", "The bands have an overlap of 0.68 eV, against an overlap of 0.59 eV in r²SCAN with spin–orbit coupling. A narrow gap or an overlap can change much with the method, and these results with it.", "Within 0.3 eV of their top, the valence bands have maxima at Γ (one valley) and at Γ (one valley, 0.07 eV lower).", "If the real crystal has a gap, even HSE06 may leave it too narrow or closed, since the structure was relaxed without one, which can move the bonds that set it.", "The undoped crystal's own electrons and holes change the coefficient by 10 μV/K or more up to 10²¹ per cm³ at 300 K, up to 10²¹ at 600 K and up to 10²¹ at 900 K, and the second set's often at heavier doping and lower temperature too. Those values, of which some even have their sign reversed, hang on the overlap, and on giving electrons and holes the same relaxation time.", "The undoped values hang on the overlap, and the coefficient above all on the assumption that electrons and holes have the same relaxation time.", "The highest power factor is sought among the dopings of 10¹⁷ to 10²¹ per cm³ that give the coefficient the carriers' own sign, and leave the Fermi level within 0.5 eV of the overlap. At 300, 600 and 900 K it is still rising at one of those limits. At 300, 600 and 900 K its coefficient is under 100 μV/K in size, so the carriers' own conduction of heat would leave a poor thermoelectric."]}, "run_times": {"this_property": ["r²SCAN+SOC single point with band energies, 12 runs (9 atoms, 539 k-points): from 24 s (bands at 1 k-point) to 45 s (bands at 82 k-points) on 16 vCPUs (AMD EPYC), summing to 7.2 min.", "Gaussian-process model of a hybrid's correction to the bands, 3 runs: 3 to 6 s each on 4 vCPUs (AMD EPYC), summing to 12 s.", "HSE06+SOC single point with band energies, 3 runs (9 atoms, 45 k-points, light settings): from 6.4 min (bands at 9 k-points) to 7.3 min (bands at 12 k-points) on 16 vCPUs (AMD EPYC), summing to 20 min.", "BoltzTraP2, band interpolation and Boltzmann transport (9 atoms, 20 bands, 612 irreducible k-points): 39 s on 4 vCPUs (AMD EPYC).", "BoltzTraP2, band interpolation and search for valleys (9 atoms, 20 bands, 612 irreducible k-points): 30 s on 4 vCPUs (AMD EPYC).", "Together these used 7.5 vCPU-hours."]}}